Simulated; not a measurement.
{"formula": "C8H14Cl4O5Sn2", "space_group": "P-1", "property": "electric field gradients and quadrupole couplings", "method": {"name": "r²SCAN+rVV10", "program": "dft", "known_error": "In our tests on 74 crystals, 83 quadrupole couplings of various elements lay typically 10% from the measured ones, and within 25% four times in five, though small ones can be far off."}, "notes": ["The gradients are for atoms at rest. Vzz is the tensor's principal value of largest size. A coupling is the size of eQVzz/h, for the isotope's tabulated quadrupole moment Q (Stone, IAEA, INDC(NDS)-0833, 2021). A site's number counts its element's sites in the structure's order.", "Spin–orbit coupling is left out, which can move the gradients at and beside Sn. In our tests it moved some heavy elements' by next to nothing, and Bi's in Bi₂Se₃ by over half.", "Our tests had no ²H. Where water or a CH₃, NH₃ or NH₄ group turns, a measured coupling is an average, and can be far smaller.", "The remaining notes are on the crystal's structure and ground state.", "In a crystal of molecules, the gap in r²SCAN+rVV10 was typically 35 to 45% narrower than by G₀W₀ in our tests."], "caution": "Some of these results are doubtful; see the notes after them.", "values": {"sites": {"Sn1": {"Vzz_1e21_V_per_m2": -43.7, "asymmetry": 0.46}, "Sn2": {"Vzz_1e21_V_per_m2": -51.8, "asymmetry": 0.27}, "H1": {"Vzz_1e21_V_per_m2": 2.89, "asymmetry": 0.01, "isotope": "2H", "quadrupole_coupling_size_MHz": 0.2, "highest_NQR_line_MHz": 0.151}, "H2": {"Vzz_1e21_V_per_m2": 2.86, "asymmetry": 0.02, "isotope": "2H", "quadrupole_coupling_size_MHz": 0.198, "highest_NQR_line_MHz": 0.149}, "H3": {"Vzz_1e21_V_per_m2": 2.84, "asymmetry": 0.03, "isotope": "2H", "quadrupole_coupling_size_MHz": 0.197, "highest_NQR_line_MHz": 0.149}, "H4": {"Vzz_1e21_V_per_m2": 2.87, "asymmetry": 0.02, "isotope": "2H", "quadrupole_coupling_size_MHz": 0.198, "highest_NQR_line_MHz": 0.15}, "H5": {"Vzz_1e21_V_per_m2": 2.9, "asymmetry": 0.02, "isotope": "2H", "quadrupole_coupling_size_MHz": 0.2, "highest_NQR_line_MHz": 0.151}, "H6": {"Vzz_1e21_V_per_m2": 2.86, "asymmetry": 0.01, "isotope": "2H", "quadrupole_coupling_size_MHz": 0.197, "highest_NQR_line_MHz": 0.149}, "H7": {"Vzz_1e21_V_per_m2": 2.91, "asymmetry": 0.02, "isotope": "2H", "quadrupole_coupling_size_MHz": 0.201, "highest_NQR_line_MHz": 0.152}, "H8": {"Vzz_1e21_V_per_m2": 2.93, "asymmetry": 0.03, "isotope": "2H", "quadrupole_coupling_size_MHz": 0.202, "highest_NQR_line_MHz": 0.153}, "H9": {"Vzz_1e21_V_per_m2": 2.63, "asymmetry": 0.02, "isotope": "2H", "quadrupole_coupling_size_MHz": 0.182, "highest_NQR_line_MHz": 0.137}, "H10": {"Vzz_1e21_V_per_m2": 2.9, "asymmetry": 0.01, "isotope": "2H", "quadrupole_coupling_size_MHz": 0.2, "highest_NQR_line_MHz": 0.151}, "H11": {"Vzz_1e21_V_per_m2": 2.88, "asymmetry": 0.02, "isotope": "2H", "quadrupole_coupling_size_MHz": 0.199, "highest_NQR_line_MHz": 0.15}, "H12": {"Vzz_1e21_V_per_m2": 2.7, "asymmetry": 0.02, "isotope": "2H", "quadrupole_coupling_size_MHz": 0.187, "highest_NQR_line_MHz": 0.141}, "H13": {"Vzz_1e21_V_per_m2": 2.88, "asymmetry": 0.03, "isotope": "2H", "quadrupole_coupling_size_MHz": 0.199, "highest_NQR_line_MHz": 0.15}, "H14": {"Vzz_1e21_V_per_m2": 2.88, "asymmetry": 0.02, "isotope": "2H", "quadrupole_coupling_size_MHz": 0.199, "highest_NQR_line_MHz": 0.15}, "C1": {"Vzz_1e21_V_per_m2": 0.52, "asymmetry": 0.37}, "C2": {"Vzz_1e21_V_per_m2": 0.69, "asymmetry": 0.49}, "C3": {"Vzz_1e21_V_per_m2": -4.42, "asymmetry": 0.7}, "C4": {"Vzz_1e21_V_per_m2": 0.74, "asymmetry": 0.37}, "C5": {"Vzz_1e21_V_per_m2": 3.51, "asymmetry": 0.27}, "C6": {"Vzz_1e21_V_per_m2": 3.45, "asymmetry": 0.19}, "C7": {"Vzz_1e21_V_per_m2": -4.26, "asymmetry": 0.73}, "C8": {"Vzz_1e21_V_per_m2": 0.65, "asymmetry": 0.52}, "O1": {"Vzz_1e21_V_per_m2": -8.79, "asymmetry": 0.29, "isotope": "17O", "quadrupole_coupling_size_MHz": 5.44, "highest_NQR_line_MHz": 1.61}, "O2": {"Vzz_1e21_V_per_m2": 10.3, "asymmetry": 0.82, "isotope": "17O", "quadrupole_coupling_size_MHz": 6.36, "highest_NQR_line_MHz": 1.73}, "O3": {"Vzz_1e21_V_per_m2": -12.6, "asymmetry": 0.59, "isotope": "17O", "quadrupole_coupling_size_MHz": 7.8, "highest_NQR_line_MHz": 2.21}, "O4": {"Vzz_1e21_V_per_m2": -12.9, "asymmetry": 0.45, "isotope": "17O", "quadrupole_coupling_size_MHz": 7.97, "highest_NQR_line_MHz": 2.3}, "O5": {"Vzz_1e21_V_per_m2": -11.0, "asymmetry": 0.95, "isotope": "17O", "quadrupole_coupling_size_MHz": 6.79, "highest_NQR_line_MHz": 1.81}, "Cl1": {"Vzz_1e21_V_per_m2": 38.1, "asymmetry": 0.06, "Vzz_axis": "towards a neighbouring C", "isotope": "35Cl", "quadrupole_coupling_size_MHz": 75.2, "highest_NQR_line_MHz": 37.6}, "Cl2": {"Vzz_1e21_V_per_m2": 36.9, "asymmetry": 0.03, "Vzz_axis": "towards a neighbouring C", "isotope": "35Cl", "quadrupole_coupling_size_MHz": 72.9, "highest_NQR_line_MHz": 36.5}, "Cl3": {"Vzz_1e21_V_per_m2": 37.7, "asymmetry": 0.08, "Vzz_axis": "towards a neighbouring C", "isotope": "35Cl", "quadrupole_coupling_size_MHz": 74.6, "highest_NQR_line_MHz": 37.3}, "Cl4": {"Vzz_1e21_V_per_m2": 36.7, "asymmetry": 0.04, "Vzz_axis": "towards a neighbouring C", "isotope": "35Cl", "quadrupole_coupling_size_MHz": 72.5, "highest_NQR_line_MHz": 36.2}}}, "structure": {"cell": {"a": 8.591, "b": 9.541, "c": 10.919, "alpha": 90.93, "beta": 112.45, "gamma": 97.89}, "sites": [["Sn", "2i", 0.0263, 0.1621, 0.4565], ["Sn", "2i", 0.328, 0.0664, 0.796], ["H", "2i", 0.0754, 0.0444, 0.8826], ["H", "2i", 0.1115, 0.7365, 0.3872], ["H", "2i", 0.1294, 0.6197, 0.5164], ["H", "2i", 0.156, 0.237, 0.2728], ["H", "2i", 0.1664, 0.0548, 0.3036], ["H", "2i", 0.1705, 0.2259, 0.8969], ["H", "2i", 0.2738, 0.783, 0.5492], ["H", "2i", 0.2705, 0.109, 1.0186], ["H", "2i", 0.3087, 0.6029, 1.0071], ["H", "2i", 0.3178, 0.1903, 0.4191], ["H", "2i", 0.3553, 0.9142, 0.1981], ["H", "2i", 0.425, 0.5782, 0.6171], ["H", "2i", 0.4579, 0.0947, 0.2403], ["H", "2i", 0.4916, 1.0322, 0.6377], ["C", "2i", 0.1438, 0.7303, 0.4936], ["C", "2i", 0.186, 0.1616, 0.3491], ["C", "2i", 0.2113, 0.6488, 0.9296], ["C", "2i", 0.1951, 0.1174, 0.9142], ["C", "2i", 0.2862, 0.7883, 0.893], ["C", "2i", 0.362, 0.3733, 0.6849], ["C", "2i", 0.4853, 0.5089, 0.693], ["C", "2i", 0.4728, -0.0158, 0.257], ["O", "2i", 0.1291, 0.0402, 0.6117], ["O", "2i", 0.2084, 0.8317, 0.7797], ["O", "2i", 0.2291, 0.3543, 0.5823], ["O", "2i", 0.4157, 0.8572, 0.9787], ["O", "2i", 0.41, 0.2942, 0.7786], ["Cl", "2i", 0.0629, 0.6938, 0.9966], ["Cl", "2i", 0.1119, 0.5222, 0.7912], ["Cl", "2i", 0.3434, 0.5452, 0.3403], ["Cl", "2i", 0.4388, 0.3929, 0.1503]], "relaxed_in": "r²SCAN+rVV10", "starting_structure": "a measured one from the Crystallography Open Database"}, "ground_state": {"method": "r²SCAN+rVV10", "program": "dft", "energy_above_hull_meV_per_atom": 265, "magnetic_order": "none"}, "notes_on_the_results": {"notes": ["By Löwdin's projections, Cl1's p orbital along the axis of Vzz holds 1.24 electrons, and the two across it 1.95 each on average; Cl2's p orbital along the axis of Vzz holds 1.26 electrons, and the two across it 1.95 each on average; Cl3's p orbital along the axis of Vzz holds 1.24 electrons, and the two across it 1.95 each on average. These counts move charge from anions to cations, so they compare only between sites with like neighbours, and to about 0.03 electron. In our tests such counts followed large changes of a gradient, but not always those of about 10%.", "Where the asymmetry is near 1, Vzz's sign and axis say little.", "The remaining notes are on the crystal's structure and ground state.", "Its volume ends 6% smaller than in the measured structure from which it began. The calculation leaves out thermal and zero-point expansion."]}, "run_times": {"this_property": ["r²SCAN+rVV10 single point with electric field gradients (66 atoms, 48 k-points): 56 s on 16 vCPUs (Intel Xeon).", "r²SCAN+rVV10 single point (66 atoms, 48 k-points): 1.8 min on 16 vCPUs (Intel Xeon).", "Together these used 43 vCPU-minutes."]}}